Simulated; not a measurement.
{"formula": "Sr2MnGaO5", "space_group": "Ima2", "property": "surface energy and band edges", "of": {"face": "(3 1 0)", "terminations": ["half a plane of O, with Ga at 0.33 Å, Sr at 0.45 Å, O at 0.53 Å and MnO at 0.99 Å beneath it as cut", "half a plane of O, with Sr at 0.23 Å beneath it as cut"]}, "method": {"name": "r²SCAN+U (U = 1.7 eV on Mn) on a slab", "program": "dft"}, "notes": ["The cut leaves half of one plane on each side, and a face that ends in a whole plane can have very different values.", "The cut breaks 20.9 Sr–O (2.45 to 3.11 Å), 6.4 Mn–O (1.92 to 2.39 Å) and 1.6 Ga–O (1.84 Å) bonds per nm², for the two new faces together.", "The slab's two sides differ, so its energy and stress are their means, and any pair of numbers is in the order of the terminations.", "The slab is bare and stoichiometric. A learned potential (PET-OMat) chose its cut and starting positions, from which r²SCAN+U relaxed it, with its middle held.", "The remaining notes are on the crystal's structure and ground state.", "In our tests on oxides, the gap in r²SCAN with a U missed measured ones by 0.5 eV on average, and was about as often too wide as too narrow.", "r²SCAN+U can choose the wrong magnetic order, or give one to a crystal that really has none."], "caution": "Some of these results are doubtful; see the notes after them.", "values": {"mean_surface_energy_J_per_m2": null, "ionisation_energy_eV": null, "electron_affinity_eV": null}, "structure": {"cell": {"a": 16.33, "b": 5.498, "c": 5.355}, "sites": [["Sr", "8c", 0.1122, 0.0134, 0], ["Mn", "4a", 0, 0, 0.5027], ["Ga", "4b", 0.25, 0.5695, 0.9601], ["O", "4b", 0.25, 0.6222, 0.6119], ["O", "8c", 0.0049, 0.7484, 0.7517], ["O", "8c", 0.1457, 0.0423, 0.5196]], "relaxed_in": "r²SCAN+U (U = 1.7 eV on Mn)", "starting_structure": "a measured one from the Crystallography Open Database", "slab": {"atoms": 90, "thickness_A": 19.3, "surface_cell": {"a": 5.35, "b": 11.91, "gamma": 77.0}}}, "ground_state": {"method": "r²SCAN+U", "program": "dft", "energy_above_hull_meV_per_atom": 0, "magnetic_order": "antiferromagnetic"}, "notes_on_the_results": {"notes": ["The slab, or the cell that it's set against, may not have kept the crystal's state of spins and orbitals, since the slab has under a quarter of that cell's gap. So its figures are unreliable, and none is given as a value.", "In the slab's middle, the orbitals that have a U started from the crystal's own filling. Near its faces they went on from a thinner slab's, which had started from that too. The free atoms were slightly shaken. Some or all of the outer Mn ions ended in another filling than the crystal's. The outer ions' other fillings weren't searched, and one may lie lower.", "The remaining notes are on the crystal's structure and ground state.", "Against the structure on which the magnetic orders were first compared, the lowest one's relaxation strains the crystal by up to 2.2% and shifts atoms by up to 0.06 Å."], "on_the_method": {"known_error": "None applies, since it gives no value."}}, "run_times": {"this_property": ["The learned potential PET-OMat, first guess at the structure, which DFT may not use (18 atoms): 8 s on 4 vCPUs (Intel Xeon).", "The learned potential PET-OMat, screening and relaxations of candidate slabs, 5 runs (at most 96 atoms): from 61 s (1 face) to 3.2 min (12 faces) on 16 vCPUs, summing to 9.6 min.", "r²SCAN+U single point, 31 runs (spin-polarised): from 40 s (36 atoms, 30 k-points) to 15 min (90 atoms, 55 k-points, cell with vacuum) on 16 vCPUs (AMD EPYC), summing to 2.1 h.", "r²SCAN+U single point, 4 runs (18 atoms, spin-polarised): from 41 s (48 k-points) to 68 s (56 k-points) on 4 vCPUs (AMD EPYC), summing to 3.8 min.", "r²SCAN+U single point, 4 runs (spin-polarised, cell with vacuum): from 8.7 min (72 atoms, 60 k-points) to 13 min (90 atoms, 55 k-points) on 32 vCPUs (AMD EPYC), summing to 45 min.", "r²SCAN+U relaxation in a fixed cell, 20 runs (spin-polarised): from 24 s (18 atoms, 56 k-points, 5 steps) to 39 min (90 atoms, 28 k-points, cell with vacuum, 16 steps) on 16 vCPUs (AMD EPYC), summing to 2.3 h.", "HSE06 single point with band energies (18 atoms, 32 k-points, bands at 3 k-points, spin-polarised): 76 s on 16 vCPUs (AMD EPYC).", "r²SCAN+U single point with band energies (18 atoms, 32 k-points, bands at 1 k-point, spin-polarised): 26 s on 4 vCPUs (AMD EPYC).", "r²SCAN+U single point with band energies, 2 runs (108 atoms, spin-polarised, cell with vacuum): 5.9 min (6 k-points, bands at 14 k-points) and 12 min (12 k-points, bands at 22 k-points) on 16 vCPUs (AMD EPYC).", "HSE06 single point (36 atoms, 16 k-points, spin-polarised, cell with vacuum): 55 min on 16 vCPUs (AMD EPYC).", "HSE06 single point, 2 runs (72 atoms, spin-polarised, cell with vacuum): 63 min (3 k-points) and 88 min (4 k-points) on 32 vCPUs (AMD EPYC).", "HSE06 single point, unfinished, 2 runs (54 atoms, 8 k-points, spin-polarised, cell with vacuum): 10 to 20 h each on 16 vCPUs (AMD EPYC).", "Together these used 678 vCPU-hours.", "These runs were for 8 cuts of its faces together."]}}